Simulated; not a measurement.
{"formula": "La2FeZnC", "space_group": "P4/mmm", "property": "magnetocrystalline anisotropy and orbital moments", "method": {"name": "r²SCAN with spin–orbit coupling, in the projected form, by second variation, summed by tetrahedra", "program": "dft", "known_error": "On 20 ferromagnetic metals in our tests, given their measured structures and orders, it had the measured easy direction for 16 and the anisotropy constant within a factor of two for 10, but another order can reverse its sign. r²SCAN has no unique form for spins that can tilt. On 60 random magnets with small cells, in the DFT code but with smearing, older PAW data and coarser k-meshes, the spin–orbit part in its multicollinear form, which we trust less, differed from the projected form's by a median of 21%, and had the other sign for 6. In the projected form, second variation came within 10% of self-consistent runs for 56 of the 58 of those that had both."}, "notes": ["In the calculated order, spins are opposed in all of the Fe–Fe pairs at 3.75 Å and in none at 5.36 Å. The real crystal's pattern can be another.", "The anisotropy is for 0 K, and includes the dipolar energy. We haven't tested the orbital moments against measurements.", "The remaining notes are on the crystal's structure and ground state.", "r²SCAN puts the magnetic metals Cr, Fe and Co too low in energy beside many of their compounds, so one that has been made can seem unstable, most of all where that element is among its competing phases.", "r²SCAN can give a metal moments that are too large, or that the real one lacks, and can choose the wrong order."], "structure": {"cell": {"a": 5.364, "c": 3.753}, "sites": [["La", "2e", 0, 0.5, 0.5], ["Fe", "1a", 0, 0, 0], ["Zn", "1c", 0.5, 0.5, 0], ["C", "1b", 0, 0, 0.5]], "relaxed_in": "r²SCAN", "starting_structure": "a calculated one from the Alexandria database"}, "values": {"anisotropy_constant_MJ_per_m3": -0.3, "anisotropy_energy_meV_per_magnetic_atom": -0.2, "easy_plane_at_right_angles_to": "c", "direction_is_clear_of_the_k_point_error": true, "orbital_moments_μB": {"spins along c": {"Fe": 0.056}, "spins along a": {"Fe": 0.034}}}, "ground_state": {"method": "r²SCAN", "program": "dft", "energy_above_hull_meV_per_atom": 41, "magnetic_order": "antiferromagnetic"}, "notes_on_the_results": {"notes": ["Spin–orbit coupling is added to the collinear state by second variation. In r²SCAN the spin moments within atomic spheres are Fe ±2.03, Zn ±0.07 μB.", "The spins lie in the plane at right angles to c. Along c they cost 0.201 meV per magnetic atom more, so K = −0.299 MJ/m³, to within about 0.022 from the k-points and how they are summed.", "In meV per magnetic atom, the energy along a less that along c is made of −0.160 from spin–orbit coupling in second variation with smearing, −0.030 from removing the smearing and −0.012 from the dipolar fields between the atoms (without a sample's shape). Half the change in each element's spin–orbit energy is La −0.239, Fe +0.002, Zn +0.079, C +0.000. That splits what two elements cause together equally between them, and would add up to the first part if second order were exact.", "Orbital moments are means over a site's atoms, projected on orthogonalised (Löwdin) atomic orbitals, in second variation, and positive where parallel to the atom's spin.", "The dipolar part is summed over the spin density of the run without spin–orbit coupling. It leaves out each atom's field on itself, taking an atom to be all the points that lie nearest to it. With touching spheres as the atoms, it would be −0.020 meV per magnetic atom, in place of −0.012.", "In its projected form, r²SCAN sees the spin density only along the direction that is being tested, so a tilt of the spins away from that direction has no exchange field.", "The finest k-mesh has 1,960 points. The directions' energies are summed on it by tetrahedra, which have no smearing but converge more slowly with the k-mesh. The density, the spin and orbital moments and the elements' shares have a Gaussian smearing of 0.1 eV. The PAW data and the cutoff, of 561 eV, are the defaults of the DFT code."]}, "run_times": {"this_property": ["r²SCAN single point (10 atoms, 245 k-points, spin-polarised): 11 s on 4 vCPUs (Intel Xeon).", "NumPy and SciPy, dipolar sum over the spin density: 3 s on 4 vCPUs (Intel Xeon).", "r²SCAN single point with force-theorem magnetic anisotropy, continued from the converged state (10 atoms, 245 k-points, 1,960-point k-mesh for the non-self-consistent bands, spin-polarised): 2.6 min on 4 vCPUs (Intel Xeon).", "Together these used 11 vCPU-minutes."]}}